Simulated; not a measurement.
{"formula": "NiInZrS3", "space_group": "P-1", "property": "magnetic moments under pressure", "method": {"name": "r²SCAN, from cells of slightly less and more volume with the shape and atoms relaxed, at 0 K", "program": "dft", "known_error": "In our tests of r²SCAN on three strongly magnetic metals, the net moment's fall with pressure was within 12% of the measured one in two of them, but three times too small in YFe₂, and in 29 crystals whose d ln m/d ln V was 1 or more, another meta-GGA found no magnetic order in half, and typically differed by a factor of two in the rest."}, "notes": ["The remaining notes are on the crystal's structure and ground state.", "r²SCAN can give a metal moments that are too large, or that the real one lacks, and can choose the wrong order."], "caution": "Some of these results are doubtful; see the notes after them.", "structure": {"cell": {"a": 7.242, "b": 7.289, "c": 9.79, "alpha": 90.02, "beta": 90.28, "gamma": 104.77}, "sites": [["Ni", "2i", 0.0744, 0.0073, 0.251], ["Ni", "2i", 0.0743, 0.5294, 0.2498], ["In", "2i", 0.4707, 0.1173, 0.79], ["In", "2i", 0.4932, 0.6312, 0.7128], ["Zr", "2i", 0.0005, 0.2485, 0.5063], ["Zr", "2i", 0.0015, 0.2532, 0.9951], ["S", "2i", 0.1053, 0.777, 0.7502], ["S", "2i", 0.1304, 0.2835, 0.7508], ["S", "2i", 0.2494, 0.0636, 0.4452], ["S", "2i", 0.25, 0.0602, 0.0565], ["S", "2i", 0.25, 0.5623, 0.4441], ["S", "2i", 0.2498, 0.5658, 0.0575]], "relaxed_in": "r²SCAN", "starting_structure": "a calculated one from the Open Quantum Materials Database"}, "values": {"log_moment_slope_with_log_volume": null, "hydrostatic_bulk_modulus_GPa": 26.1}, "ground_state": {"method": "r²SCAN", "program": "dft", "energy_above_hull_meV_per_atom": 80, "magnetic_order": "ferromagnetic", "kind_of_order_is_decided_in_this_method": false}, "notes_on_the_results": {"notes": ["With 2% less and more volume (steps of 0.02 in ln V), and the shape and atoms relaxed, in the same magnetic order, the pressure changes by +0.49 and −0.55 GPa, which is a bulk modulus of 26.1 GPa. Each 1% of volume changes a by 0.55%, b by 0.21% and c by 0.24%, and the angles too.", "The integral of the spin density's size, which is 0.20 μB per atom, changes by −4.46% when squeezed and by +1.68% when stretched. Those make no single slope, as where the spin state changes. The squeezed side alone gives a d ln m/d ln V of 2.23 and the stretched side 0.84, and neither counts as a result.", "The remaining notes are on the crystal's structure and ground state.", "The crystal's relaxation began in space group Cmcm with 12 atoms in the primitive cell, and didn't keep that symmetry.", "The magnetic order is undecided, since the lowest states are too close to rank with confidence.", "The ground state's bands, in r²SCAN, touch or overlap only slightly, and that functional can close a real gap."]}, "run_times": {"this_property": ["r²SCAN relaxation in a fixed cell, 11 runs (48 atoms, 112 k-points, spin-polarised): from 8.8 min (4 steps) to 45 min (7 steps) on 16 vCPUs, summing to 4.2 h."]}}